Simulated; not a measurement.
{"formula": "Li2Mn(CO3)(PO4)", "space_group": "P2_1/m", "property": "Bader charges", "method": {"name": "r²SCAN+U (U = 1.7 eV on Mn), with Bader's analysis of the density", "program": "our DFT code", "known_error": "In our tests on over 100 crystals, our DFT code's and VASP's mean charges of an element differed by 0.01 e in the median, and by about 0.3 e at most, in perchlorates, where our DFT code's match a calculation with all the electrons."}, "notes": ["Sites are numbered by element in the order of the structure's list, and are given only where an element's atoms differ by 0.05 e or more.", "A Bader charge is not an oxidation state: in a salt it's usually smaller, and in an alloy it also counts how the atoms share the space.", "Our own script averages the atoms' charges, and gives any maximum of the density on a bond between two like atoms of a non-metal or metalloid to those atoms.", "The remaining notes are on the crystal's structure and ground state.", "In our tests on oxides, the gap in r²SCAN with a U missed measured ones by 0.5 eV on average, and was about as often too wide as too narrow.", "r²SCAN+U can choose the wrong magnetic order, or give one to a crystal that really has none."], "caution": "The crystal's structure or ground state is in some doubt; see the notes after the results.", "structure": {"cell": {"a": 5.073, "b": 6.204, "c": 8.463, "beta": 91.82}, "sites": [["Li", "4f", 0.2168, 0.0195, 0.2873], ["Mn", "2e", 0.7732, 0.25, 0.1493], ["C", "2e", 0.7163, 0.25, 0.4465], ["P", "2e", 0.2971, 0.25, 0.9304], ["O", "2e", 0.1924, 0.25, 0.0978], ["O", "2e", 0.5026, 0.25, 0.362], ["O", "2e", 0.604, 0.25, 0.9438], ["O", "2e", 0.7305, 0.25, 0.5948], ["O", "2e", 0.9343, 0.25, 0.3645], ["O", "4f", 0.1997, 0.0551, 0.8339]], "relaxed_in": "r²SCAN+U (U = 1.7 eV on Mn)", "starting_structure": "a calculated one from the Materials Project"}, "values": {"mean_charges_e": {"Li": 0.92, "Mn": 1.89, "C": 2.38, "P": 3.89, "O": -1.43}, "charges_of_unlike_sites_e": {"O1": -1.59, "O2": -1.34, "O3": -1.49, "O4": -1.36, "O5": -1.24, "O6": -1.49}, "mean_basin_volumes_Å3": {"Li": 3.5, "Mn": 8.1, "C": 3.4, "P": 2.7, "O": 15.7}}, "ground_state": {"method": "r²SCAN+U", "program": "our DFT code", "energy_above_hull_meV_per_atom": 28, "magnetic_order": "ferromagnetic", "kind_of_order_is_decided_in_this_method": false}, "notes_on_the_results": {"notes": ["The remaining notes are on the crystal's structure and ground state.", "Another structure of this formula, one from the Materials Project in space group P-1, lies 12 meV per atom below the crystal.", "The magnetic order is undecided, since the lowest states are too close to rank with confidence."]}, "run_times": {"this_property": ["Our DFT code, r²SCAN+U single point with Bader charges (24 atoms, 144 k-points, spin-polarised): 95 s on 16 vCPUs (Intel Xeon)."]}}